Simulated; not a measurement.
{"formula": "LaAg12", "space_group": "I4/mmm", "property": "plasma frequency and Fermi velocity", "method": {"name": "r²SCAN", "program": "The DFT code and BoltzTraP2 26.3.1", "known_error": "In our tests on 28 metals, its plasma frequencies missed the measured ones by 13% in the median and were mostly too high, most of all in the magnets Fe and FeSn, at 1.7 and 2.6 times the measured."}, "notes": ["BoltzTraP2 interpolated the bands from 574 irreducible k-points. The sums over the Fermi surface are at 300 K, without spin–orbit coupling. The plasma frequency is Drude's, unscreened. All electrons are taken to have one mean free path λ, which isn't calculated. Correlations that make electrons heavier are left out."], "structure": {"cell": {"a": 9.541, "c": 5.489}, "sites": [["La", "2a", 0, 0, 0], ["Ag", "8f", 0.25, 0.25, 0.25], ["Ag", "8i", 0.353, 0, 0], ["Ag", "8j", 0.2817, 0.5, 0]], "relaxed_in": "r²SCAN", "starting_structure": "a calculated one from the Alexandria database"}, "values": {"plasma_frequency_eV": 4.25, "rms_fermi_velocity_1e5_m_per_s": 6.48, "resistivity_times_mean_free_path_1e-16_ohm_m2": 18.8, "lowest_plasma_frequency_eV": 3.48, "highest_plasma_frequency_eV": 4.59, "resistivity_times_mean_free_path_along_best_axis_1e-16_ohm_m2": 16.5, "resistivity_times_mean_free_path_along_worst_axis_1e-16_ohm_m2": 26.1}, "ground_state": {"method": "r²SCAN", "program": "dft", "energy_above_hull_meV_per_atom": 24, "magnetic_order": "none"}, "notes_on_the_results": {"notes": ["The plasma frequency is 4.59 eV in the ab plane and 3.48 along c, with a root mean square of 4.25. On their own k-mesh, these sums have 0.32 states per eV and atom at the Fermi level.", "The resistivity times λ is 16.5 × 10⁻¹⁶ Ω m² in the ab plane and 26.1 along c, with a harmonic mean of 18.8."]}, "run_times": {"this_property": ["r²SCAN single point with band energies (13 atoms, 160 k-points, bands at 42 k-points): 30 s on 4 vCPUs (Intel Xeon).", "r²SCAN single point with band energies, 6 runs (13 atoms, 160 k-points): from 10 s (bands at 94 k-points) to 33 s (bands at 574 k-points) on 16 vCPUs (AMD EPYC), summing to 2.5 min.", "BoltzTraP2, band interpolation and Boltzmann transport, 4 runs (13 atoms, 6 bands): from 5 s (42 irreducible k-points) to 9 s (574 irreducible k-points) on 4 vCPUs (Intel Xeon), summing to 30 s.", "Together these used 43 vCPU-minutes."]}}